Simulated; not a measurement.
{"formula": "TiW3B4", "space_group": "Pmm2", "property": "orbital make-up of the electronic states", "method": {"name": "r²SCAN, with Löwdin's projections of the states", "program": "our DFT code", "known_error": "In our tests on 61 crystals, our DFT code and VASP agreed within 0.05 eV on a centre and 1 point on a share nine times in ten, but another choice of orbitals often changes a share by 10 to 60% of itself, and typically moves a centre by 0.1 eV, or by 0.3 for an early metal's d and 0.7 for a metal's p."}, "notes": ["Our DFT code projects the states on free atoms' orbitals, made orthogonal by Löwdin's method, and our own script averages over energy, so counts and shares are approximate.", "A shell's centre is the mean energy of the middle 80% of its filled states, over all its element's atoms, and its marks are the means around their 10% and 90% points. Its count includes its share of the bonds, so a formally empty shell has one too.", "Energies are from the Fermi level, and states are counted down to −17 eV. A shell may have gaps between its marks, so its centre is a mean and needn't be a level. Weight in a distant band can pull a mark far out, and the centre too.", "Densities of states are of both spins, and are converged to about 5%, except beside narrow peaks and in dips. Those at the Fermi level are averaged over about 0.1 eV, so beside a steep edge they take in its tail.", "The rest of the states lies in shells that aren't named, such as most elements' outer s, or in no orbital, as between the atoms. Most metals' empty p shells aren't projected on, so their neighbours' counts and shares take in part of that weight.", "These states are calculated without spin–orbit coupling, which would split W 5d."], "structure": {"cell": {"a": 3.082, "b": 3.18, "c": 8.397}, "sites": [["Ti", "1a", 0, 0, 0], ["W", "1b", 0, 0.5, 0.4974], ["W", "1c", 0.5, 0, 0.2889], ["W", "1d", 0.5, 0.5, 0.7898], ["B", "1a", 0, 0, 0.7084], ["B", "1b", 0, 0.5, 0.2022], ["B", "1c", 0.5, 0, 0.5832], ["B", "1d", 0.5, 0.5, 0.0817]], "relaxed_in": "r²SCAN", "starting_structure": "a calculated one, made by putting other elements into a structure from the Materials Project or the Crystallography Open Database and relaxing it with the learned potential PET-OMat"}, "values": {"filled_shells": {"Ti 3d": {"electrons_per_atom": 2.9, "centre_eV": -3.0, "lower_mark_eV": -6.9, "upper_mark_eV": -0.6}, "W 5d": {"electrons_per_atom": 4.9, "centre_eV": -4.2, "lower_mark_eV": -8.4, "upper_mark_eV": -1.2}, "B 2p": {"electrons_per_atom": 2.6, "centre_eV": -5.67, "lower_mark_eV": -10.0, "upper_mark_eV": -2.9}}, "states_at_the_fermi_level_per_eV_per_atom": 0.34, "mean_states_per_eV_per_atom_in_ranges_from_the_fermi_level": {"−1.5 to 0 eV": 0.23, "−0.3 to 0 eV": 0.3, "0 to 0.3 eV": 0.34, "0 to 1.5 eV": 0.42}, "shares_at_the_fermi_level_percent": {"W 5d": 59, "Ti 3d": 26, "B 2p": 12, "the rest": 4}, "states_at_the_fermi_level_per_eV_per_atom_of_its_element": {"Ti 3d": 0.71, "W 5d": 0.54, "B 2p": 0.081}}, "ground_state": {"method": "r²SCAN", "program": "our DFT code", "energy_above_hull_meV_per_atom": 10, "magnetic_order": "none"}, "notes_on_the_results": {"notes": ["Within 1.5 eV of the Fermi level the density of states, per eV and atom and averaged over about 0.1 eV, is highest (0.51) at +0.65 eV. Within 1.5 eV of the Fermi level it is lowest (0.14) at −1.20 eV."]}, "run_times": {"this_property": ["Our DFT code, r²SCAN single point with density of states (8 atoms, 660 k-points, 3,528-point k-mesh for the density of states): 25 s on 16 vCPUs (AMD EPYC)."]}}